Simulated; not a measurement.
{"capacitor": "A film of wurtzite ZnO (0001), 8 cation planes thick, at the polar bulk's lattice, between RhAl(110) electrodes", "model": "It's a periodic stack at 0 K, which starts as one domain with abrupt, coherent interfaces, though the search may move their outermost anions. One slab of the electrode joins the film's top to the next image's bottom, which shorts the capacitor. The cell's area is 45.1 Å², each plane has 5 of the film's cations, and the electrodes are strained onto it. Unless a change is named, the film starts stoichiometric, in whole bilayers. Polarisation is counted from the flat, layered form's, so it points to the metal-polar face.", "method": "Plane-wave PAW DFT in VASP 6.6.1 at 520 eV, with 4 irreducible k-points, Gaussian smearing of 0.15 eV and no spin. For each face the learned potential PET-MAD proposed structures, from a basin-hopping search of the registry and the outermost atoms' places, at one orientation of the electrode. Where it found several low ones, they were ranked by three DFT steps each, in a film of 6 cation planes whose middle was held as in the bulk. The whole stack's atoms and its third cell vector were then relaxed in r²SCAN+rVV10, with PET-MAD proposing the steps. Every other method is a single point on that structure. A barrier is the distance from the Fermi level to the film's band edge, extrapolated to its outermost cations along the straight line of the electrostatic potential at its middle's atoms, whose slope is the field. In a polar (001) fluorite that line is fitted with a tail from each face, which falls to 31% a plane, so its field is the one that the middle would have without the faces' distortions. r²SCAN+rVV10's edges are those of a crystal that repeats the film's middle, on a Γ-centred mesh and without spin–orbit coupling. Each other method's edges are those, moved by its difference from r²SCAN+rVV10 in the bulk. r²SCAN+rVV10, PBEsol, LDA and RPBE, whose gaps are too small, are each self-consistent in the whole stack. The values with HSE06's edges keep r²SCAN+rVV10's potential and Fermi level in the stack. The polarisation is the Berry phase of the crystal that repeats the middle, and the displacement field adds the electrons' response to the film's field, by PBEsol's optical permittivity. A layer's offset is null where it lacks a fifth or more of the bulk's anions. A contact is a pair within 1.2 times the sum of its covalent radii, and isn't a bond where anions lie between two metals.", "known_errors": "These ideal interfaces miss our marks against measured ones, which are rough, oxidised and full of defects. Our 52 barriers with HSE06's edges are a mean of 0.6 eV (28%) off, counting three that we couldn't calculate as wholly wrong, and their changes between electrodes 0.47 eV (94%), with 71% of signs right. In GaN the Fermi level always came out too near the valence band, by up to 1.2 eV. In our own tests, HSE06 in the whole stack differed from its edges alone by a mean of 0.15 eV, and by up to 0.7 (25%). An electrode twice as thick moved two stacks' barriers by up to 0.07 eV (3%), and Quantum ESPRESSO matched VASP's PBEsol barriers to a mean of 0.01 eV (under 1%). The barriers' changes on switching also miss our mark. Eight are a mean of 0.7 eV (130%) from measured ones, which is worse than guessing no change. SrRuO₃'s screening length on BaTiO₃ is 2.1 and 3.4 times two measured ones. An electrode twice as thick moved two stacks' changes by 0.05 eV (14 and 10%). Faces of nearly the same energy can have very different barriers, and the search can miss a lower one. Between HfO₂, Hf₀.₅Zr₀.₅O₂ and ZrO₂ on one electrode, beyond the usual shift between those films, 30% of the barriers differed by over 0.25 eV (14% of their mean), and the worst by 2.5 eV, which can reverse the change on switching. So such a difference may come from the face that was found, and not from the film or electrode.", "numerical_checks": "The relaxation took 3 DFT points, and left a largest force of 0.058 eV/Å. A single point with spin ended with no moment over 0.05 µB. A finer k-mesh moves PBEsol's barriers by up to 0.084 eV (11.8% of its gap), and the voltage across the film from 1.012 to 0.999 V (by 1%).", "doubts": ["The electrode is strained by up to 6.0%.", "Some of these results are doubtful; see the notes after them."], "the_film's_bulk": {"lattice": "stress-free", "atoms_in_its_cell": 4, "that_cell's_r²SCAN+rVV10_edges_A": [3.227, 3.227, 5.199], "angles_deg": [90.0, 90.0, 120.0], "gaps_eV": {"r²SCAN+rVV10": 1.19, "PBEsol": 0.71, "LDA": 0.76, "RPBE": 0.91, "HSE06": 2.55}, "the_polar_phase's_r²SCAN+rVV10_polarisation_across_the_film_uC_per_cm2": 85.2, "its_PBEsol_optical_permittivity": 4.97}, "the_electrodes": {"crystal": "CsCl-type RhAl", "face": "RhAl(110)", "r²SCAN+rVV10_bulk_a_b_c_A": [2.975, 2.975, 2.975], "principal_strains_to_fit_the_film_percent": [-4.1, -6.0], "atomic_planes": 5, "atoms_in_its_first_plane": {"Al": 4, "Rh": 4}}, "on_switching": {"about": "The downward state is the upward one inverted. Each polarity has its own lowest interfaces, so these include any change in their bonding or registry, which a real electrode may not follow. The effective screening length is ε₀ times the barrier's change over the displacement field's, and is negative where that bonding outweighs the imperfect screening.", "either_electrode": {"electron_barrier_with_the_polarisation_pointing_away_less_towards_it_eV": {"r²SCAN+rVV10": -1.23, "PBEsol": -1.01, "LDA": -1.0, "RPBE": -1.09, "the_methods_agree_in_sign": "yes", "PBEsol_on_a_finer_k-mesh": -1.0}, "r²SCAN+rVV10_effective_screening_length_A": -0.06}}, "polarised_upwards": {"outcome": "It stays polar, with 103% of the bulk's polarisation across its middle.", "between_the_outermost_cation_planes_A": 18.31, "upward_field_in_the_film_MV_per_cm": {"r²SCAN+rVV10": 6.7, "PBEsol": 5.5, "LDA": 5.5, "RPBE": 6.0}, "r²SCAN+rVV10_in_the_middle": {"upward_polarisation_of_its_structure_at_no_field_uC_per_cm2": 87.8, "upward_displacement_field_uC_per_cm2": 90.7, "strain_across_the_film_percent": 0.2}, "r²SCAN+rVV10_cation_planes_from_the_bottom": {"height_A": [0.0, 2.61, 5.22, 7.82, 10.43, 13.03, 15.64, 18.31], "cations'_offset_above_their_layer's_anions_A": [0.66, 0.66, 0.65, 0.64, 0.64, 0.64, 0.65, 0.71], "that_offset_in_the_bulk_A": [0.63, 0.63, 0.63, 0.63, 0.63, 0.63, 0.63, 0.63], "states_at_the_Fermi_level_per_eV_and_cation": [0.026, 0.0048, 0.002, 0.001, 0.00054, 0.00077, 0.0068, 0.05], "cations'_mean_Bader_charge_e": [1.22, 1.26, 1.26, 1.26, 1.27, 1.27, 1.26, 1.02]}, "r²SCAN+rVV10_interfaces": {"bottom": {"outermost_cations_to_the_electrode's_first_plane_A": 2.72, "that_plane's_buckling_A": 1.0, "outermost_non-metals'_heights_beyond_those_cations_A": {"O": [0.61, 0.63, 0.63, 0.72, 0.72]}, "contacts_from_the_film_to_the_electrode": [{"pair": "O–Al", "per_nm2": 11.1, "shortest_and_mean_A": [1.89, 1.92]}, {"pair": "Zn–Al", "per_nm2": 2.2, "shortest_and_mean_A": [2.72, 2.72]}, {"pair": "Zn–Rh", "per_nm2": 8.9, "shortest_and_mean_A": [2.93, 3.05]}], "Bader_charge_of_the_electrode's_nearer_half_e_per_nm2": 5.31, "outermost_non-metals'_mean_Bader_charges_e": {"O": -1.38}, "search": "PET-MAD relaxed 192 structures, and DFT tried 4. In J/m² over the chosen one they had 0.07, 0.00, 0.03, 0.38 in r²SCAN+rVV10, roughly, and -0.04, 0.00, 0.00, 0.22 on PET-MAD."}, "top": {"outermost_cations_to_the_electrode's_first_plane_A": 2.43, "that_plane's_buckling_A": 0.25, "outermost_non-metals'_heights_beyond_those_cations_A": {"O": [-0.78, -0.71, -0.71, -0.68, -0.68]}, "contacts_from_the_film_to_the_electrode": [{"pair": "Zn–Rh", "per_nm2": 11.1, "shortest_and_mean_A": [2.55, 2.71]}, {"pair": "Zn–Al", "per_nm2": 8.9, "shortest_and_mean_A": [2.78, 2.82]}], "Bader_charge_of_the_electrode's_nearer_half_e_per_nm2": -0.78, "outermost_non-metals'_mean_Bader_charges_e": {"O": -1.25}, "search": "PET-MAD relaxed 192 structures, and DFT tried 4. In J/m² over the chosen one they had 0.03, 0.00, 0.05, 0.50 in r²SCAN+rVV10, roughly, and -0.00, 0.00, 0.10, 0.26 on PET-MAD."}}, "r²SCAN+rVV10_structure": {"formula": "O40Zn40Al20Rh20", "cell_A": [[0.0, 5.59, 0.0], [-8.068, 2.795, 0.0], [3.592, 1.379, 32.308]], "only_these_atoms_are_printed": "those from 0.7 Å inside the outermost cations' planes to 3.7 Å outside"}}, "notes_on_the_results": {"doubts": ["In this stack, in r²SCAN+rVV10 a band edge at a face is past the Fermi level, so carriers have spilled into the film. "]}, "run_times": ["r²SCAN+rVV10 relaxation of the film's bulk crystal in VASP (4 atoms): 208 s on 32 vCPUs (AMD EPYC).", "r²SCAN+rVV10, PBEsol, LDA, RPBE, TASK band edges of the film's bulk crystal in VASP (4 atoms): 60 s on 32 vCPUs (AMD EPYC).", "HSE06 band edges of the film's bulk crystal in VASP (4 atoms): 144 s on 32 vCPUs (AMD EPYC).", "r²SCAN+rVV10 Berry phases and PBEsol optical permittivity of the film's bulk crystal in VASP (4 atoms): 251 s on 32 vCPUs (AMD EPYC).", "r²SCAN+rVV10 relaxation of an electrode's bulk crystal in VASP (2 atoms): 98 s on 16 vCPUs (AMD EPYC).", "search for an interface's structure with the learned potential PET-MAD, 2 runs (80 atoms): 444 to 449 s each on 32 vCPUs (AMD EPYC, Intel Xeon).", "first relaxation of a capacitor with the learned potential PET-MAD, 8 runs (100 to 120 atoms): 12 to 21 s each on 8 vCPUs (AMD EPYC, Intel Xeon).", "r²SCAN+rVV10 relaxation of a capacitor in VASP, with steps from PET-MAD, 8 runs (100 to 120 atoms): 1,621 to 3,125 s each on 32 vCPUs (AMD EPYC, Intel Xeon).", "r²SCAN+rVV10 single point of a capacitor in VASP, with Bader charges by critic2 (120 atoms): 1,555 s on 32 vCPUs (AMD EPYC).", "PBEsol, LDA, RPBE single points of a capacitor in VASP (120 atoms): 1,430 s on 32 vCPUs (AMD EPYC).", "PBEsol single point of a capacitor in VASP (120 atoms): 1,250 s on 32 vCPUs (AMD EPYC).", "r²SCAN+rVV10 single point of a capacitor with spin in VASP (120 atoms): 2,952 s on 32 vCPUs (Intel Xeon).", "r²SCAN+rVV10 band edges and Berry phase of a crystal that repeats the film's middle in VASP (4 atoms): 41 s on 32 vCPUs (Intel Xeon)."]}